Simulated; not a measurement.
{"formula": "TaW2", "space_group": "P-3m1", "property": "optical response and colour of a metal", "method": {"name": "r²SCAN", "program": "dft", "known_error": "In our tests on 21 metals, its reflectance near 633 nm missed the measured one by 4 percentage points in the median, but by 19 to 28 in copper, TiN and AuAl₂, and in an earlier test by 38 in VN."}, "notes": ["The spectrum is that of independent particles, without local fields or spin–orbit coupling. The free electrons' damping isn't calculated, but taken as 0.1 eV. The transitions between bands are smeared by 0.1 eV, and their lifetimes, which would smooth peaks and dips, are left out.", "A reflectance is a flat surface's at normal incidence, and the colour is that of its mirror reflection in daylight. They and ε are means over polarisations. The film is free-standing and has that mean ε, and the sunlight is AM1.5G. The sphere is far smaller than the wavelength, and a value for a range is a mean over photon energy.", "The lowest plasmon is taken as the first energy at which ε₁ rises through zero with an ε₂ under 2, or under 5 if that zero is sharp."], "caution": "The crystal's structure or ground state is in some doubt; see the notes after the results.", "structure": {"cell": {"a": 4.524, "c": 2.786}, "sites": [["Ta", "1a", 0, 0, 0], ["W", "2d", "1/3", "2/3", 0.3412]], "relaxed_in": "r²SCAN", "starting_structure": "a calculated one from the Alexandria database"}, "values": {"unscreened_plasma_energy_of_free_electrons_eV": 7.12, "polarisation_of_plasmon_and_onset": "none, as they are those of the mean ε", "lowest_plasmon_eV": null, "interband_onset_eV": null, "reflectance_percent": {"450 nm": 51, "550 nm": 54, "633 nm": 58, "650 nm": 59}, "permittivity_at_633_nm": {"ε1": -2.4, "ε2": 23}, "interband_ε2": {"0.5 eV": 36, "0.75 eV": 31, "1 eV": 31, "1.25 eV": 31, "1.5 eV": 27, "2 eV": 22, "3 eV": 21, "5 eV": 17}, "plasmonic_quality_−ε1/ε2_at_633_nm": 0.11, "colour_CIELAB": {"L*": 79, "a*": 2, "b*": 4, "C*": 4}, "sunlight_absorbed_by_an_opaque_piece_percent": 36, "daylight_through_a_10_nm_film_percent": 21, "width_of_hyperbolic_range_eV": 0.0, "absorption_of_a_small_sphere_in_water_um2_per_um3": {"400 to 700 nm": 12, "700 to 1350 nm": 4.5}, "mean_interband_ε2_from_800_to_2500_nm": 31}, "ground_state": {"method": "r²SCAN", "program": "dft", "energy_above_hull_meV_per_atom": 34, "magnetic_order": "none"}, "notes_on_the_results": {"notes": ["The free electrons' plasma energy is 7.12 eV (7.1 across c and 7.2 along c). The mean ε₁ first rises through zero at 2.28 eV, but with an ε₂ of 20 that is too damped to count as a plasmon. The mean ε has no plasmon up to 24 eV.", "Up to 8 eV, the mean ε₂ of the transitions between bands has a local peak of 21 at 5.6 eV. It is already over 1 at 0.3 eV, the lowest energy that is looked at, so no onset is given.", "At 633 nm, depending on the polarisation, it reflects 59% across c and 57% along c, a contrast of 2 points.", "The absorption of a small sphere of it in water has no strong, clear peak between 0.5 and 5 eV, but rises to 26 μm² per μm³ by 5 eV. The sphere's plasmon needs ε₁ near −3.5 and a small ε₂.", "From 3.58 eV to 3.78 eV, ε₁ is negative for one polarisation and positive for another, and that is the widest of several such stretches. But to count as hyperbolic it has to be larger in size than ε₂ in both, and no such range is 0.05 eV wide. Within that stretch it comes nearest at 3.68 eV, where ε is −0.43 + 17i across c and 0.34 + 18i along c.", "The remaining notes are on the crystal's structure and ground state.", "The crystal lies 34 meV per atom above another structure of this formula, one from OQMD in space group I4/mmm."]}, "run_times": {"this_property": ["r²SCAN single point with independent-particle optics (3 atoms, 1,600 k-points, 53 bands, k·p interpolation between the k-points): 74 s on 4 vCPUs (Intel Xeon)."]}}